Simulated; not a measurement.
{"formula": "Cs2Cd3Te4", "space_group": "Ibam", "property": "the band gap in LAK, TASK, mTASK or HLE17, semilocal stand-ins for a hybrid", "method": {"name": "a meta-GGA made for gaps, starting from the crystal as relaxed in r²SCAN+rVV10", "program": "VASP 6.6.1", "settings": {"functional": "mTASK"}, "run_in": "mTASK", "in_general": "Each meta-GGA is self-consistent on the ground state's structure and magnetic order, without spin–orbit coupling. In our tests against measured gaps, mean errors for s–p semiconductors and wide-gap insulators were: TASK +0.1 and −0.5 eV, mTASK +0.4 and +0.5, LAK −0.2 and −2.4, HLE17 −0.3 and −1.7, and r²SCAN −0.6 and −2.5. All were low for oxides with empty d shells, and TASK averaged −0.7 in oxides and fluorides. VASP gives the levels, and our own scripts find the band edges. Any check in GPAW calls Libxc through a wrapper of our own for LAK and HLE17, and makes some of its PAW files afresh."}, "values": {"band_gap_in_mTASK_in_eV": 3.1, "excess_of_the_least_direct_gap_over_the_band_gap_in_mTASK_in_eV": 0.15}, "structure": {"cell": {"a": 6.716, "b": 13.124, "c": 15.493}, "sites": [["Cs", "8j", 0.2309, 0.3779, 0], ["Cd", "4a", 0, 0, 0.25], ["Cd", "8g", 0, 0.2719, 0.25], ["Te", "16k", 0.2267, 0.8699, 0.3595]], "relaxed_in": "r²SCAN+rVV10", "starting_structure": "a measured one from the Crystallography Open Database"}, "notes_on_the_results": {"notes": ["Band gap in mTASK, by VASP, on the structure that r²SCAN+rVV10 gave: 3.10 eV, indirect, from Γ to the zone-boundary point k = (0, 0, 1). The least direct gap is 3.25 eV, at the zone-boundary point k = (0, 0, 1). Here k is in the reciprocal axes of the conventional cell.", "Band gap in r²SCAN+rVV10 itself, by our DFT code in the ground state: 2.17 eV, direct, at Γ."]}, "run_times": {"this_calculation": ["VASP, mTASK ground state and band-edge search (18 atoms, 24 k-points): 12 min on 16 vCPUs (Intel Xeon)."]}}